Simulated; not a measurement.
{"film": "amorphous silicon oxycarbide with 9% C and no H", "gas": "CO₂", "method": "Plane-wave PAW DFT in VASP 6.6.1, at Γ, in fixed periodic cells with one neutral molecule or atom of the gas. The learned potential PET-MAD-S 1.6, with D3, proposed the sites and paths, and chose the optimiser's steps. Any structure here was then relaxed on r²SCAN+rVV10's own forces, with a cutoff of 400 eV and VASP's standard PAW datasets for most non-metals. Those settings also gave the vibrations, and leave multiple bonds such as N₂'s about 1% too long. Energies are single points at those structures, with more accurate datasets and a cutoff of 600 eV, in r²SCAN+rVV10, rev-vdW-DF2, PBE0-D3(BJ) and r²SCAN. The last lacks long-range dispersion, and any of them may prefer another site or path than the first's. Spin is assumed to be absent. Energies have no zero-point or thermal term, unless they say so.", "cells": "The film is modelled by 5 periodic cells, with no surface, which were chosen from 12 for a low energy and a wide gap. Each was built from chosen groups, with no dangling bond, by Wooten, Winer and Weaire's bond switching on our own rough springs, at a chosen 2.3 g/cm³, so its chemistry is assumed, and a deposited film has more defects. The learned potential PET-MAD-S 1.6 then relaxed each, with or without a brief anneal, and kept whichever of 50 or more local disturbances lowered it, and r²SCAN+rVV10 relaxed it to zero stress. This case tried 5 of them, with their atoms relaxed again in VASP.", "check_against_measurements": "This case has no verdict of its own. r²SCAN+rVV10's medians, with zero-point energy, were compared with measurements by marks that were set beforehand. Plain, melt-quenched amorphous SiO₂ passes, against silica glass. For He, Ne, H₂, O₂, Ar and N₂ the barriers to diffusion are off by 0.11 eV (14%) on average, and the permeabilities, at 200 to 1,000 °C, by a factor of 5. With Kr too, the permeabilities' activation energies are off by 0.16 eV (19%). Ar's barriers are too high, and O₂'s and N₂'s too low. SiO₂ of ordinary density that was built by bond switching is too open: its permeabilities are about 30 times too high, and their activation energies just miss their mark of 25%. A looser set of four barriers to diffusion, whose real films may differ from these cells, is off by 44%, and misses its mark of 35%. He's in amorphous ZrSiO₄ is within 1%, and water's is too low by under 10% in SiO₂ and by about a quarter in porous SiCOH, but H₂'s in hydrogenated carbon is six times too high. Against membranes that probably have pores or defects, with no mark, the activation energies of He and H₂ in SiC:H are six to eight times too high, and in the most methylated SiCOH, He's is about 20% too high and CO₂'s a third of the measured one. So a deposited film may pass a gas far more easily than these cells do.", "known_errors": "These are of the barrier to permeation in r²SCAN+rVV10, with percentages of the values' mean size. A case's cells scatter by 0.42 eV (37%) on average, as a standard deviation, so a median of five is itself rough. In cells of 22 films, nearly all of light elements, eight k-points or single points in a second code (our DFT code) each moved it by under 0.01 eV (under 1%) on average. Relaxing at the final settings moved it by 0.02 eV (1%), mostly through one cell that fell by a fifth. In the learned potential, eight copies of the cell with one molecule lowered it by 0.04 eV (3%) on average, and by up to 0.12 eV, in the 20 that converged. A harder search from another seed gave the same value, to 0.03 eV, in 24 of 28 cells, a lower one in two, a higher one in one, and no path in one. ", "film_alone": {"atoms_in_a_cell": {"Si": 42, "C": 10, "O": 64}, "density_g_per_cm3": 2.39, "median_gap_at_Γ_eV": {"r²SCAN+rVV10": 5.06, "rev-vdW-DF2": 4.44, "PBE0-D3(BJ)": 6.71, "r²SCAN": 5.12}}, "definitions": "A cell's path is the lowest that was found on which the gas can go on without end, in any one direction, through the periodic film. A window is a narrow place between two voids, and a top is a maximum of the energy along a path. The barrier to permeation is the highest top's energy minus the free gas's, and is negative where the whole path lies below that. The barrier to diffusion is that top's energy minus the cell's lowest site's, for a gas that has come to equilibrium among the sites. The gas has to stay whole, with no new covalent bond, though it may bind to a metal's ion, and H₂O, NH₃, HF and H₂ to any cation. Nothing here includes pinholes, cracks, grain boundaries, pores wider than a cell or transport after a reaction, any of which can carry far more in a real film. The potential searched the windows, dropping any hop in which the gas reacts, and it alone shows that a path joins up. DFT converged those of its tops that could be the highest, and their rivals, and then relaxed to both sides of the highest. A ring is a loop of the film's bonds at that top. The gas is followed in straight lines from the top to the minima on both sides, and may cross the smallest ring well before or after the top, which counts only if that ring is still whole. A larger ring is also named if one was found around the gas at the top. A top's lowest vibration is taken for the one along the path, and is left out. The gas's vibrations are harmonic, with the film held. One whose force constant is negative or under 0.05 eV/Å² is listed as soft, and is raised to that wherever it's used. The film's strain energy is that of its atoms as they stand, with the gas taken away, minus the relaxed film's. Two of the film's atoms count as bonded up to 0.33 Å beyond their covalent radii's sum, but not a metal to a metal, Si or Ge, nor two cations that only share an edge. A bond is listed as broken or made only if their distance also changes by more than 0.5 Å.", "cells_with_a_value": 5, "doubts": ["Some of these results are doubtful; see the notes after them."], "median_barrier_to_permeation_eV": {"r²SCAN+rVV10": 0.35, "rev-vdW-DF2": 0.55, "PBE0-D3(BJ)": 0.43, "r²SCAN": 0.67}, "methods_with_dispersion_agree_on_that": {"on_the_sign": true, "spread_eV": 0.2, "as_a_percent_of_r²SCAN+rVV10's": 57}, "median_barrier_to_diffusion_eV": {"r²SCAN+rVV10": 0.87, "rev-vdW-DF2": 1.01, "PBE0-D3(BJ)": 0.9, "r²SCAN": 0.9}, "r²SCAN+rVV10's_medians_with_the_gas's_zero-point_energy_eV": {"permeation": 0.39, "diffusion": 0.89}, "rough_permeability": {"about": "By transition-state theory at each cell's highest top alone: (kT/h) × (q_top/q_gas) × exp(−E/kT) × L²/(3V) ÷ RT. E is the barrier to permeation with no zero-point energy, L the path's repeat and V the cell's volume. q_top is the partition function of the gas's vibrations there, less the lowest, and q_gas the free ideal gas's in a unit volume, both from the bottoms of their wells. Every method takes r²SCAN+rVV10's vibrations. For a dilute gas, the flux through a film is this times the difference in pressure, divided by the thickness. It leaves out other paths and tops, tunnelling, the film's own motion and any change in the film on heating. It's therefore uncertain by a power of ten at best, and by many where the barrier is high, the film is cold or the cells differ. At 25 °C the median cell's lowest site would be half full at about 1e3 Pa, above which the gas isn't dilute and this may not hold.", "median_log10_of_mol_per_m_s_Pa": {"25 °C": {"r²SCAN+rVV10": -22.3, "rev-vdW-DF2": -25.7, "PBE0-D3(BJ)": -23.6, "r²SCAN": -27.7}, "200 °C": {"r²SCAN+rVV10": -19.8, "rev-vdW-DF2": -21.9, "PBE0-D3(BJ)": -20.6, "r²SCAN": -23.2}, "400 °C": {"r²SCAN+rVV10": -18.4, "rev-vdW-DF2": -19.9, "PBE0-D3(BJ)": -19.0, "r²SCAN": -20.8}, "900 °C": {"r²SCAN+rVV10": -17.0, "rev-vdW-DF2": -17.8, "PBE0-D3(BJ)": -17.3, "r²SCAN": -18.3}}, "r²SCAN+rVV10's_in_each_cell": {"25 °C": [-66.9, -10.6, -18.8, -27.9, -22.3], "200 °C": [-48.3, -12.1, -17.6, -23.6, -19.8], "400 °C": [-38.8, -12.8, -16.9, -21.3, -18.4], "900 °C": [-29.1, -13.4, -16.1, -18.9, -17.0]}}, "by_cell": {"cell 1": {"search": "The potential tried 73 windows and relaxed 37 hops among 19 sites, in 29,118 force calls. The path repeats after 11.7 Å. DFT was run at 1 of its 4 tops, and at 2 of rival paths.", "highest_top": {"energy_above_the_free_gas_eV": {"r²SCAN+rVV10": 2.92, "rev-vdW-DF2": 3.09, "PBE0-D3(BJ)": 3.08, "r²SCAN": 3.35}, "r²SCAN+rVV10": {"it_is": "a converged saddle", "zero-point_energy_above_the_free_gas's_eV": 0.06, "gas's_wavenumbers_per_cm": [190, 300, 320, 350, 580, 610, 1340, 2390], "gas's_bonds_Å": [1.166, 1.171], "nearest_contacts_Å": "O···O 2.32, C···O 2.35, C···O 2.37, O···O 2.39, C···O 2.49, C···Si 2.68", "gas's_Bader_charge": -0.07, "from_its_centre_to_the_untouched_film's_nearest_atom_Å": 1.61, "film's_largest_move_Å": "O 0.77", "film's_strain_energy_eV": 1.17, "film's_bonds_changed": "none", "gas's_atoms_from_its_centre_Å": "C -0.03 0.02 -0.03; O -0.19 -0.99 -0.59; O 0.21 0.97 0.61", "film's_atoms_within_4_Å_of_that_centre": "O 1.00 -1.51 1.46; O 0.66 0.62 -2.20; O 2.45 0.03 -0.33; Si -0.56 -1.64 2.00; O -2.05 1.71 0.31; Si 2.07 1.01 -1.54; Si 2.45 -0.99 0.92; O -2.38 -0.89 -1.35; C -2.43 -1.06 1.36; Si -2.92 0.75 1.27; O -0.44 -0.55 3.24; Si -0.36 1.59 -2.99; O 2.01 2.54 -1.09; Si -3.09 -1.78 -0.19; Si -2.32 2.65 -0.97; C -0.77 3.06 -1.86; Si 0.78 3.56 -0.90; O -1.63 0.65 -3.40; O -0.48 -3.60 -1.28; Si -2.91 0.09 -2.52; O 0.74 3.72 0.70; O 3.23 -0.34 2.17; O 3.24 -2.27 0.38; O -2.59 1.14 2.82"}}, "barrier_to_diffusion_eV": {"r²SCAN+rVV10": 3.47, "rev-vdW-DF2": 3.58, "PBE0-D3(BJ)": 3.59, "r²SCAN": 3.6}, "the_step_across_that_top_in_r²SCAN+rVV10": {"gas's_move_Å": 8.1, "film's_largest_move_Å": 0.1, "smallest_ring_found_that_the_gas_passes_through": "Si₆C₂O₄", "top_above_the_minima_on_its_two_sides,_at_the_relaxations'_settings_eV": [3.44, 3.32]}}, "cell 2": {"search": "The potential tried 62 windows and relaxed 37 hops among 53 sites, in 22,817 force calls. The path repeats after 11.6 Å. DFT was run at 6 of its 8 tops, and at 0 of rival paths.", "highest_top": {"energy_above_the_free_gas_eV": {"r²SCAN+rVV10": -0.29, "rev-vdW-DF2": -0.2, "PBE0-D3(BJ)": -0.25, "r²SCAN": -0.04}, "r²SCAN+rVV10": {"zero-point_energy_above_the_free_gas's_eV": 0.02, "gas's_wavenumbers_per_cm": [60, 80, 90, 140, 640, 640, 1350, 2410], "gas's_bonds_Å": [1.168, 1.169], "nearest_contacts_Å": "C···O 2.84, O···O 2.89, O···O 2.90, C···O 2.99, C···O 3.13, O···O 3.24", "gas's_Bader_charge": -0.01, "from_its_centre_to_the_untouched_film's_nearest_atom_Å": 2.83, "film's_largest_move_Å": "O 0.04", "film's_strain_energy_eV": 0.01, "film's_bonds_changed": "none", "gas's_atoms_from_its_centre_Å": "C 0.00 0.00 -0.01; O -0.58 1.00 -0.15; O 0.58 -1.00 0.16", "film's_atoms_within_4_Å_of_that_centre": "O -0.71 -0.50 -2.71; O -2.49 -1.41 -0.88; O -0.13 1.35 2.70; O 2.62 1.26 -1.18; Si -2.12 -1.23 -2.46; O 0.52 2.59 -2.30; Si 1.48 1.29 2.90; O 1.96 -0.26 3.00; O 2.39 2.04 1.78; Si 2.08 2.65 -1.82"}}, "barrier_to_diffusion_eV": {"r²SCAN+rVV10": 0.15, "rev-vdW-DF2": 0.16, "PBE0-D3(BJ)": 0.13, "r²SCAN": 0.1}, "the_step_across_that_top_in_r²SCAN+rVV10": {"gas's_move_Å": 2.8, "film's_largest_move_Å": 0.0, "smallest_ring_found_that_the_gas_passes_through": "Si₁₂C₂O₁₀", "top_above_the_minima_on_its_two_sides,_at_the_relaxations'_settings_eV": [0.13, 0.07]}}, "cell 3": {"search": "The potential tried 71 windows and relaxed 19 hops among 29 sites, in 17,069 force calls. The path repeats after 11.5 Å. DFT was run at 2 of its 5 tops, and at 0 of rival paths.", "highest_top": {"energy_above_the_free_gas_eV": {"r²SCAN+rVV10": 0.14, "rev-vdW-DF2": 0.36, "PBE0-D3(BJ)": 0.21, "r²SCAN": 0.46}, "r²SCAN+rVV10": {"it_is": "a converged saddle", "zero-point_energy_above_the_free_gas's_eV": 0.04, "gas's_wavenumbers_per_cm": [90, 140, 160, 230, 620, 640, 1360, 2420], "gas's_bonds_Å": [1.164, 1.172], "nearest_contacts_Å": "C···O 2.52, O···O 2.57, O···O 2.69, C···O 2.87, O···O 2.91, C···O 2.97", "gas's_Bader_charge": -0.02, "from_its_centre_to_the_untouched_film's_nearest_atom_Å": 2.43, "film's_largest_move_Å": "O 0.17", "film's_strain_energy_eV": 0.11, "film's_bonds_changed": "none", "gas's_atoms_from_its_centre_Å": "C 0.00 0.01 0.00; O -1.04 -0.50 -0.16; O 1.04 0.50 0.16", "film's_atoms_within_4_Å_of_that_centre": "O 0.14 1.45 -2.07; O -1.12 1.77 1.97; O 1.99 -1.93 0.84; O 1.12 -2.32 -1.47; O -1.93 2.37 -0.43; Si 1.08 -2.94 0.03; Si -1.23 2.32 -1.92; O 1.55 1.43 2.50; O -0.40 -3.23 0.63; Si 0.16 2.07 2.94; Si -2.17 2.71 1.14; Si 0.81 0.93 -3.47; O -0.25 -0.22 -3.82; O 1.47 -1.55 3.26; Si 2.72 -1.73 2.22"}}, "barrier_to_diffusion_eV": {"r²SCAN+rVV10": 0.65, "rev-vdW-DF2": 0.78, "PBE0-D3(BJ)": 0.66, "r²SCAN": 0.69}, "the_step_across_that_top_in_r²SCAN+rVV10": {"gas's_move_Å": 5.8, "film's_largest_move_Å": 0.2, "smallest_ring_found_that_the_gas_passes_through": "Si₉O₉", "top_above_the_minima_on_its_two_sides,_at_the_relaxations'_settings_eV": [0.61, 0.33]}}, "cell 4": {"search": "The potential tried 71 windows and relaxed 13 hops among 35 sites, in 12,104 force calls. The path repeats after 11.8 Å. DFT was run at 1 of its 7 tops, and at 0 of rival paths.", "highest_top": {"energy_above_the_free_gas_eV": {"r²SCAN+rVV10": 0.64, "rev-vdW-DF2": 0.83, "PBE0-D3(BJ)": 0.79, "r²SCAN": 1.03}, "r²SCAN+rVV10": {"it_is": "a converged saddle", "zero-point_energy_above_the_free_gas's_eV": 0.05, "gas's_wavenumbers_per_cm": [170, 180, 230, 280, 620, 640, 1350, 2410], "gas's_bonds_Å": [1.167, 1.168], "nearest_contacts_Å": "C···O 2.43, O···O 2.52, O···O 2.60, C···O 2.69, O···O 2.73, O···O 2.79", "gas's_Bader_charge": -0.03, "from_its_centre_to_the_untouched_film's_nearest_atom_Å": 2.27, "film's_largest_move_Å": "O 0.29", "film's_strain_energy_eV": 0.31, "film's_bonds_changed": "none", "gas's_atoms_from_its_centre_Å": "C 0.01 0.02 0.02; O -0.17 0.71 -0.91; O 0.17 -0.73 0.90", "film's_atoms_within_4_Å_of_that_centre": "O 2.43 -0.09 -0.10; O 1.09 -1.56 -1.87; O -0.60 2.60 0.83; O -1.90 0.12 2.06; O -0.79 -2.71 -0.72; O -2.88 -0.01 -0.48; Si -0.46 -2.03 -2.16; Si 2.44 -1.49 -0.95; O -1.74 -1.04 -2.54; Si -3.13 0.45 1.03; O 0.53 0.78 3.21; O 1.81 2.91 -0.22; Si -1.07 0.81 3.28; Si 0.65 3.61 0.69; Si 3.61 0.22 0.99; O 2.89 1.28 2.04; Si -3.19 -0.39 -2.03; O 2.81 -2.55 0.26; Si -1.83 3.04 1.80"}}, "barrier_to_diffusion_eV": {"r²SCAN+rVV10": 1.17, "rev-vdW-DF2": 1.31, "PBE0-D3(BJ)": 1.28, "r²SCAN": 1.27}, "the_step_across_that_top_in_r²SCAN+rVV10": {"gas's_move_Å": 2.9, "film's_largest_move_Å": 0.2, "smallest_ring_found_that_the_gas_passes_through": "Si₇O₇", "top_above_the_minima_on_its_two_sides,_at_the_relaxations'_settings_eV": [0.48, 0.32]}}, "cell 5": {"search": "The potential tried 73 windows and relaxed 50 hops among 35 sites, in 34,381 force calls. The path repeats after 11.7 Å. DFT was run at 2 of its 7 tops, and at 4 of rival paths.", "highest_top": {"energy_above_the_free_gas_eV": {"r²SCAN+rVV10": 0.35, "rev-vdW-DF2": 0.55, "PBE0-D3(BJ)": 0.43, "r²SCAN": 0.67}, "r²SCAN+rVV10": {"it_is": "a converged saddle", "zero-point_energy_above_the_free_gas's_eV": 0.04, "gas's_wavenumbers_per_cm": [60, 140, 160, 300, 630, 640, 1350, 2410], "gas's_bonds_Å": [1.167, 1.169], "nearest_contacts_Å": "C···O 2.52, O···O 2.53, O···O 2.58, O···O 2.73, C···O 2.91, O···Si 3.09", "gas's_Bader_charge": -0.03, "from_its_centre_to_the_untouched_film's_nearest_atom_Å": 2.43, "film's_largest_move_Å": "O 0.30", "film's_strain_energy_eV": 0.22, "film's_bonds_changed": "none", "gas's_atoms_from_its_centre_Å": "C 0.00 0.00 0.00; O 0.30 0.97 -0.59; O -0.30 -0.97 0.58", "film's_atoms_within_4_Å_of_that_centre": "O -0.37 1.61 1.91; O 2.31 -0.52 -1.00; O -2.02 2.03 -0.21; O -2.19 -0.06 -1.92; Si 1.65 -1.16 -2.37; O 0.63 -0.11 -3.07; Si -1.80 2.24 1.37; O 0.65 -2.39 -2.01; Si -2.61 1.46 -1.61; Si 3.66 -0.83 -0.15; Si 0.06 1.53 3.47"}}, "barrier_to_diffusion_eV": {"r²SCAN+rVV10": 0.87, "rev-vdW-DF2": 1.01, "PBE0-D3(BJ)": 0.9, "r²SCAN": 0.9}, "the_step_across_that_top_in_r²SCAN+rVV10": {"gas's_move_Å": 3.7, "film's_largest_move_Å": 0.2, "smallest_ring_found_that_the_gas_passes_through": "Si₁₀CO₉", "top_above_the_minima_on_its_two_sides,_at_the_relaxations'_settings_eV": [0.85, 0.12]}}}, "notes_on_the_results": {"doubts": ["The gas broke up or bonded to the film in 41 of the learned potential's 772 relaxations to a site. Those runs are left out. Many starts force it into tight places, so that share isn't a likelihood. Such a reaction could hold it more tightly, or carry it through in another form. A path also has to go round any hop in which it reacts, which can make the barrier far higher.", "In cell 2, r²SCAN+rVV10 confirmed no saddle at 1 of the path's tops, and slid well aside and below the proposal there, so the value may be too low."]}, "run_times": ["r²SCAN+rVV10 relaxation and vibrations of the free gas, in VASP (3 atoms): 608 s on 16 vCPUs (Intel Xeon).", "single points in r²SCAN+rVV10, then rev-vdW-DF2, then r²SCAN, then PBE0-D3(BJ), in VASP, 16 runs (3 to 119 atoms): 222 to 1,800 s each on 16 vCPUs (AMD EPYC, Intel Xeon).", "r²SCAN+rVV10 relaxation of the film alone, in VASP, 6 runs (116 atoms): 166 to 425 s each on 16 vCPUs (AMD EPYC, Intel Xeon).", "the search for sites and paths with the learned potential PET-MAD-S 1.6, 5 runs (119 atoms): 2,197 to 6,291 s each on 16 vCPUs (AMD EPYC).", "r²SCAN+rVV10 relaxation of the gas at a site, in VASP, 20 runs (119 atoms): 236 to 1,613 s each on 16 vCPUs (AMD EPYC, Intel Xeon).", "r²SCAN+rVV10 search for the saddle at a top, in VASP, 18 runs (119 atoms): 412 to 1,759 s each on 16 vCPUs (AMD EPYC, Intel Xeon).", "r²SCAN+rVV10 relaxations from both sides of the highest top, in VASP, 5 runs (119 atoms): 964 to 2,405 s each on 16 vCPUs (AMD EPYC).", "single points in r²SCAN+rVV10, in VASP, 10 runs (116 atoms): 252 to 382 s each on 16 vCPUs (AMD EPYC).", "r²SCAN+rVV10 vibrations of the gas in the held film, in VASP, 10 runs (119 atoms): 903 to 4,792 s each on 16 vCPUs (AMD EPYC, Intel Xeon)."]}